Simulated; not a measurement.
{"material": "amorphous SiO₂/largely crystalline HfO₂ with an oxide layer of 75% Ce and 25% Al", "family": "dipole layers between amorphous silica and largely crystalline hafnia", "design": {"dopant": "Al", "codopant": "Ce", "share": 75}, "added_cations_1e14_per_cm2": {"Al": 1.81, "Ce": 5.44}, "method": "Learned potentials made this structure. NEP89 quenched the two films, and PET-MAD relaxed them, and then, with every mass set to 25 u, melted the middle of the stack at 5000 K, held it at 3200 K for 4.5 ps, cooled it to 1400 K in 9 ps and then to 100 K, and relaxed it. r²SCAN at 500 eV (PAW, Γ point, dipole correction) then relaxed it for up to 12 steps, towards 0.12 eV/Å. Atoms tagged 0 stayed where the potentials put them, and those tagged 2 moved as one body. The undoped stacks' and crystalline oxides' values were calculated beforehand in the DFT code, with the same PAW files. A threshold shift is the vacuum step of a blank, which is the same stack with a layer of HfO₂, less this stack's.", "check_against_measurements": "This method missed its check: for six elements, differences between mean shifts were 0.32 V off, where 0.25 was allowed and predicting no change gives 0.44. That supports a large change's direction, and not its size. The other quantities are unchecked. Measured with Al alone, in other stacks: +40 mV for each 10¹⁴/cm² (Suarez-Segovia et al., IEEE Electron Device Letters), and +0.12 V for 0.56 nm of its oxide (Zheng et al., IEEE Transactions on Electron Devices, 2022). No measured shift was compared for Ce.", "limits": "There is no silicon channel, gate metal or fixed charge, and the layer was put at the interface by hand. The potentials have no explicit long-range electrostatics. PET-MAD's energies favour large dipoles more than r²SCAN's do, so it probably exaggerates differences between layers. The slab's free faces can set its gap. The melt's height is fixed by an assumed volume for each oxide, which the added thickness mostly repeats.", "note": "This is one small glass. Its step scatters from glass to glass by 0.6 to 1.2 V, depending on the layer, so only the mean of many is a prediction. A state's shares are as the DFT code divides it among the atoms, and another division would give other shares.", "zero_of_the_shifts": "The blank only adds HfO₂ to HfO₂, which should shift nothing, yet its vacuum step lies 0.26 ± 0.05 V from that of the stack with no layer, for an unknown cause. So the zero of these shifts is unsure by about that much, and those from the blank were mostly more negative than the measured ones.", "threshold_shift_of_all_cells_V": {"mean": -0.369, "standard_error": 0.062, "cells": 121, "mean_from_the_stack_with_no_layer": -0.102}, "r2SCAN": {"vacuum_step_hafnia_less_silica_eV": -1.238, "slab_gap_eV": 0.824, "highest_filled_state_shares": {"Si": 0.0, "O": 0.92, "Hf": 0.03, "Al": 0.0, "Ce": 0.04}, "lowest_empty_state_shares": {"Si": 0.0, "O": 0.04, "Hf": 0.0, "Al": 0.0, "Ce": 0.96}, "threshold_shift_V": -0.154, "largest_force_left_eV_per_angstrom": 0.587, "dopants": {"Al": {"effective_coordination_number": 4.43, "oxygen_bond_angstrom": 1.791, "share_of_its_oxygens_on_Si": 0.22, "share_of_its_oxygens_on_Hf": 0.78}, "Ce": {"effective_coordination_number": 4.23, "oxygen_bond_angstrom": 2.184, "share_of_its_oxygens_on_Si": 0.45, "share_of_its_oxygens_on_Hf": 0.41}}, "Si_O_Si_bridges": 42, "oxygens_on_one_Si": 12, "O_O_bonds": 0}, "structure_from_the_learned_potentials": {"cell_angstrom": [10.5, 10.5, 29.0], "elements": "Si O O O O O O O O O Si Si O Si O O O O O Si O O Si Si Si O O Si O O O O O Si Si Si Si O O O Si O Si O O Si O Si O O O O O O O Si Si O O Si O Si Si O O Si O O O O O Si Hf Hf O Hf Hf O O O Hf O Hf O O O O O O O O O O O Hf Hf O O O O O O O O O O O Hf O O O Hf O Hf Hf O Hf O O Hf O Hf Hf O O Hf O O Hf O O Hf Hf O Hf O O O Hf O Hf O O Hf O O O O O Al O O O Ce O Ce Ce Ce Ce O O O Ce O O O Al", "tags": "01001000000011111010000110011010001111010101011010101011001001100001111011121212221222222221112211222112122112121211121212221112211121211112122111111111111111111111111", "positions_angstrom": [[1.001, 0.464, 6.258], [0.673, 9.237, 10.092], [0.733, 9.462, 5.631], [10.414, 1.648, 5.916], [4.232, 10.499, 13.13], [9.079, 9.995, 8.595], [3.467, 5.588, 7.47], [7.79, 6.24, 5.27], [2.524, 7.428, 5.645], [0.857, 7.606, 7.583], [3.625, 1.691, 6.721], [9.263, 5.832, 5.852], [0.814, 2.99, 11.941], [4.213, 9.526, 11.843], [9.059, 1.097, 15.027], [9.535, 5.274, 11.988], [7.51, 6.781, 11.535], [1.061, 4.887, 7.819], [0.964, 0.141, 12.299], [0.24, 6.236, 8.212], [2.949, 3.075, 7.208], [9.174, 3.035, 7.949], [0.988, 7.881, 5.98], [8.092, 5.281, 11.26], [4.153, 2.527, 11.25], [4.939, 6.402, 5.322], [7.831, 2.153, 5.892], [1.206, 1.507, 11.426], [0.366, 6.252, 9.82], [4.55, 7.909, 7.402], [4.827, 2.246, 9.784], [6.599, 3.22, 7.949], [0.977, 0.293, 7.864], [2.572, 4.368, 8.082], [8.592, 2.486, 14.341], [0.086, 10.432, 9.16], [3.688, 0.67, 14.547], [7.409, 9.09, 10.461], [10.41, 6.859, 5.26], [5.414, 8.4, 12.106], [3.802, 6.824, 6.437], [7.667, 2.383, 10.218], [9.294, 2.764, 6.326], [8.128, 4.827, 9.681], [5.089, 1.95, 6.054], [6.465, 7.874, 10.977], [2.618, 4.22, 9.688], [7.906, 3.385, 8.926], [2.84, 1.545, 11.205], [3.947, 0.714, 7.955], [5.042, 4.665, 18.361], [9.305, 6.053, 7.477], [0.274, 1.27, 10.087], [6.349, 5.993, 7.432], [3.718, 3.863, 12.067], [7.134, 2.649, 11.741], [7.565, 9.588, 8.926], [6.233, 4.165, 5.495], [0.378, 7.999, 12.462], [6.339, 5.727, 5.825], [6.504, 0.295, 8.7], [4.992, 0.722, 9.196], [1.162, 9.136, 11.658], [2.498, 0.951, 5.81], [7.126, 8.416, 7.906], [6.422, 2.822, 6.362], [9.533, 4.225, 5.6], [2.776, 8.787, 11.701], [5.655, 7.224, 9.73], [7.01, 4.27, 11.954], [4.627, 10.179, 10.401], [5.906, 7.376, 8.137], [1.763, 2.769, 19.616], [8.792, 2.434, 19.52], [4.913, 5.921, 13.94], [8.802, 6.779, 23.311], [5.216, 7.748, 19.673], [1.798, 8.033, 21.727], [3.534, 9.188, 20.183], [1.801, 0.059, 21.922], [3.55, 9.446, 22.211], [5.3, 8.034, 21.729], [7.196, 4.984, 18.114], [0.054, 5.629, 23.735], [3.55, 2.822, 23.682], [8.801, 5.307, 21.925], [0.051, 8.069, 23.684], [5.299, 2.783, 21.726], [7.047, 2.821, 23.681], [7.05, 8.072, 23.686], [3.552, 0.382, 23.735], [0.061, 9.221, 19.85], [8.887, 0.775, 18.166], [1.501, 6.629, 17.808], [3.551, 4.194, 22.211], [0.051, 9.444, 22.213], [8.855, 6.335, 17.983], [3.216, 9.916, 15.441], [0.051, 2.821, 23.68], [7.05, 0.382, 23.74], [1.801, 2.784, 21.726], [7.025, 9.127, 20.139], [0.096, 4.041, 20.098], [3.551, 5.632, 23.738], [3.551, 3.55, 20.11], [8.8, 8.034, 21.729], [5.303, 0.058, 21.921], [8.677, 9.981, 16.128], [0.074, 9.502, 16.636], [5.3, 5.308, 21.922], [1.717, 4.088, 17.964], [7.05, 9.444, 22.215], [5.133, 9.1, 18.216], [1.802, 6.779, 23.309], [5.422, 2.848, 19.48], [6.545, 2.878, 17.628], [6.805, 10.476, 18.573], [8.8, 0.057, 21.926], [7.067, 1.451, 19.94], [5.301, 1.529, 23.309], [0.836, 1.676, 16.951], [8.8, 1.53, 23.311], [5.3, 6.779, 23.311], [7.049, 5.633, 23.735], [2.364, 0.984, 18.969], [0.484, 0.152, 18.362], [4.91, 1.031, 18.693], [0.051, 0.382, 23.736], [1.802, 1.531, 23.309], [9.014, 3.846, 18.042], [0.014, 6.726, 19.898], [1.779, 7.819, 19.58], [7.049, 4.195, 22.21], [8.252, 2.115, 12.762], [0.052, 4.195, 22.21], [6.378, 6.022, 16.59], [3.724, 7.025, 16.327], [6.881, 6.626, 19.47], [8.657, 7.796, 19.449], [1.803, 5.309, 21.919], [0.002, 5.29, 18.489], [3.547, 8.073, 23.681], [8.8, 2.783, 21.727], [3.387, 5.422, 17.504], [2.196, 9.208, 18.09], [6.805, 0.297, 16.513], [2.526, 1.788, 14.281], [8.097, 8.895, 17.866], [9.806, 3.544, 14.592], [6.328, 1.939, 16.151], [5.592, 2.169, 12.125], [7.627, 6.105, 14.244], [0.081, 1.55, 19.844], [1.222, 2.974, 15.564], [3.53, 6.681, 19.374], [4.766, 3.966, 14.099], [1.242, 4.933, 11.234], [9.422, 6.944, 13.811], [1.921, 8.217, 16.025], [3.282, 4.259, 15.752], [8.118, 8.574, 14.84], [7.126, 2.964, 14.939], [6.096, 7.301, 15.127], [4.85, 1.654, 15.198], [0.549, 6.825, 15.099], [7.137, 3.991, 20.018], [3.666, 10.236, 18.705]]}, "structure_after_r2SCAN": {"cell_angstrom": [10.5, 10.5, 29.0], "elements": "Si O O O O O O O O O Si Si O Si O O O O O Si O O Si Si Si O O Si O O O O O Si Si Si Si O O O Si O Si O O Si O Si O O O O O O O Si Si O O Si O Si Si O O Si O O O O O Si Hf Hf O Hf Hf O O O Hf O Hf O O O O O O O O O O O Hf Hf O O O O O O O O O O O Hf O O O Hf O Hf Hf O Hf O O Hf O Hf Hf O O Hf O O Hf O O Hf Hf O Hf O O O Hf O Hf O O Hf O O O O O Al O O O Ce O Ce Ce Ce Ce O O O Ce O O O Al", "tags": "01001000000011111010000110011010001111010101011010101011001001100001111011121212221222222221112211222112122112121211121212221112211121211112122111111111111111111111111", "positions_angstrom": [[1.001, 0.464, 6.258], [0.639, 9.194, 10.02], [0.733, 9.462, 5.631], [10.414, 1.648, 5.916], [4.201, 10.328, 13.003], [9.079, 9.995, 8.595], [3.467, 5.588, 7.47], [7.79, 6.24, 5.27], [2.524, 7.428, 5.645], [0.857, 7.606, 7.583], [3.625, 1.691, 6.721], [9.263, 5.832, 5.852], [0.854, 2.938, 11.96], [4.191, 9.369, 11.72], [9.01, 0.623, 14.79], [9.554, 5.168, 11.948], [7.511, 6.686, 11.603], [1.061, 4.887, 7.819], [0.954, 0.062, 12.214], [0.24, 6.236, 8.212], [2.949, 3.075, 7.208], [9.174, 3.035, 7.949], [0.988, 7.881, 5.98], [8.084, 5.19, 11.273], [4.184, 2.438, 11.307], [4.939, 6.402, 5.322], [7.831, 2.153, 5.892], [1.222, 1.452, 11.401], [0.378, 6.201, 9.831], [4.55, 7.909, 7.402], [4.83, 2.213, 9.816], [6.599, 3.22, 7.949], [0.977, 0.293, 7.864], [2.572, 4.368, 8.082], [8.538, 2.063, 14.232], [0.074, 10.431, 9.142], [3.585, 0.238, 14.464], [7.421, 9.02, 10.45], [10.41, 6.859, 5.26], [5.373, 8.268, 12.017], [3.802, 6.824, 6.437], [7.676, 2.345, 10.173], [9.294, 2.764, 6.326], [8.095, 4.819, 9.687], [5.089, 1.95, 6.054], [6.496, 7.787, 10.965], [2.604, 4.225, 9.701], [7.906, 3.385, 8.926], [2.846, 1.498, 11.187], [3.947, 0.714, 7.955], [4.859, 3.891, 18.16], [9.305, 6.053, 7.477], [0.281, 1.268, 10.067], [6.349, 5.993, 7.432], [3.768, 3.753, 12.156], [7.149, 2.522, 11.701], [7.565, 9.588, 8.926], [6.233, 4.165, 5.495], [0.355, 7.948, 12.39], [6.339, 5.727, 5.825], [6.504, 0.295, 8.7], [4.987, 0.702, 9.189], [1.141, 9.068, 11.567], [2.498, 0.951, 5.81], [7.126, 8.416, 7.906], [6.422, 2.822, 6.362], [9.533, 4.225, 5.6], [2.74, 8.661, 11.561], [5.705, 7.123, 9.717], [7.066, 4.138, 11.998], [4.607, 10.098, 10.325], [5.906, 7.376, 8.137], [1.553, 2.0, 19.325], [8.598, 1.662, 19.252], [5.12, 5.835, 13.907], [8.606, 5.973, 23.015], [5.007, 6.99, 19.396], [1.602, 7.227, 21.43], [3.358, 8.418, 19.881], [1.606, -0.747, 21.625], [3.355, 8.64, 21.914], [5.105, 7.228, 21.432], [6.987, 4.175, 17.789], [-0.142, 4.823, 23.438], [3.355, 2.017, 23.386], [8.605, 4.501, 21.629], [-0.145, 7.263, 23.387], [5.104, 1.977, 21.429], [6.851, 2.015, 23.385], [6.854, 7.266, 23.39], [3.356, -0.424, 23.439], [-0.154, 8.427, 19.504], [8.713, -0.027, 17.856], [1.296, 5.911, 17.51], [3.355, 3.388, 21.914], [-0.145, 8.638, 21.917], [8.642, 5.581, 17.617], [3.28, 9.376, 15.29], [-0.144, 2.015, 23.383], [6.854, -0.424, 23.444], [1.606, 1.978, 21.429], [6.851, 8.342, 19.805], [-0.102, 3.264, 19.793], [3.356, 4.826, 23.441], [3.341, 2.762, 19.817], [8.604, 7.228, 21.432], [5.107, -0.748, 21.625], [8.624, 9.557, 15.916], [-0.041, 8.769, 16.267], [5.104, 4.502, 21.626], [1.558, 3.382, 17.699], [6.855, 8.638, 21.919], [4.955, 8.338, 17.911], [1.607, 5.973, 23.012], [5.228, 2.076, 19.243], [6.421, 2.119, 17.446], [6.583, 9.719, 18.254], [8.604, -0.749, 21.63], [6.891, 0.646, 19.657], [5.106, 0.723, 23.013], [0.62, 1.027, 16.827], [8.605, 0.724, 23.014], [5.105, 5.973, 23.015], [6.854, 4.827, 23.439], [2.208, 0.217, 18.73], [0.364, -0.596, 18.086], [4.731, 0.275, 18.392], [-0.144, -0.424, 23.44], [1.606, 0.725, 23.012], [8.837, 3.084, 17.773], [-0.232, 5.952, 19.589], [1.551, 7.051, 19.292], [6.854, 3.389, 21.914], [8.294, 1.877, 12.617], [-0.144, 3.389, 21.913], [6.079, 4.847, 16.112], [3.697, 6.39, 16.334], [6.645, 5.879, 19.049], [8.433, 7.048, 19.08], [1.608, 4.503, 21.622], [-0.208, 4.54, 18.201], [3.351, 7.267, 23.384], [8.604, 1.977, 21.43], [3.221, 4.716, 17.358], [2.025, 8.472, 17.826], [6.624, -0.349, 16.193], [2.267, 1.158, 14.224], [7.81, 8.098, 17.414], [9.707, 3.117, 14.605], [6.181, 1.318, 15.923], [5.63, 2.042, 12.129], [7.86, 5.743, 14.444], [-0.116, 0.752, 19.571], [1.107, 2.382, 15.421], [3.314, 5.912, 19.171], [4.958, 3.847, 14.206], [1.292, 4.899, 11.265], [9.471, 6.786, 13.69], [1.998, 7.569, 15.746], [3.176, 3.77, 15.491], [7.975, 8.25, 14.539], [7.043, 2.41, 14.812], [6.302, 6.864, 15.333], [4.636, 1.297, 15.131], [0.834, 6.214, 14.563], [6.96, 3.214, 19.74], [3.495, 9.484, 18.428]]}, "run_times": ["melt and quench of 2 cells with the learned potential PET-MAD, 64 runs (167 atoms): 2,063 to 5,557 s each on 4 vCPUs (AMD EPYC, Intel Xeon).", "r²SCAN relaxation, 128 runs (167 atoms): 404 to 10,695 s each on 16 vCPUs (AMD EPYC, Intel Xeon).", "HSE06 single point, 3 runs (167 atoms): 471 to 1,102 s each on 16 vCPUs (AMD EPYC, Intel Xeon)."]}